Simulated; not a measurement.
{"formula": "ScIr4Zn8", "space_group": "I4/mmm", "property": "relaxed structure and formation energy", "method": {"name": "r²SCAN", "program": "dft", "known_error": "On alloys and other crystals with few anions or none in our tests, it missed measured formation enthalpies by 0.05 eV per atom and volumes by 1.5% on average. Its competing phases and elements may have used any of our builds. Put on one zero, their energies agreed within 0.13 meV per atom in nine of ten, but about one magnetic run in fifty ended in another state."}, "notes": ["A learned potential took the relaxation's first steps, and DFT finished it. No distortion of lower symmetry was looked for, except any that an order of spins or orbitals brings, so the crystal may be unstable against one.", "The values with spin–orbit coupling rest on a further run, with no atom moved. All the others leave it out.", "The hull is built from a list of measured and predicted phases of these elements, in the same method. Most of those were relaxed by a learned potential and then loosely by DFT, which in a few left the potential's cell as it was.", "In our tests the cohesive energies of 22 transition metals missed by 0.4 eV per atom on average, and a compound carries its elements' errors in proportion.", "The states at the Fermi level are averaged over about 0.1 eV.", "A label such as Zn1 counts that element's sites, in the structure's order.", "The formation energy is relative to hcp Sc (ferromagnetic in r²SCAN, unlike the real metal; the moments lower that metal by about 40 meV per Sc atom), fcc Ir and hcp Zn.", "Our list of phases has no other structure of this formula, so none was compared."], "structure": {"cell": {"a": 8.438, "c": 5.579}, "sites": [["Sc", "2a", 0, 0, 0], ["Ir", "8f", 0.25, 0.25, 0.25], ["Zn", "8i", 0.3266, 0, 0], ["Zn", "8j", 0.2747, 0.5, 0]], "relaxed_in": "r²SCAN", "before_relaxation": {"source": "a guess, made by putting other elements into a known structure and scaling its cell", "space_group": "I4/mmm", "cell": {"a": 8.515, "c": 5.558}, "sites": [["Sc", "2a", 0, 0, 0], ["Ir", "8f", 0.25, 0.25, 0.25], ["Zn", "8i", 0.3357, 0, 0], ["Zn", "8j", 0.2746, 0.5, 0]]}}, "values": {"formation_energy_eV_per_atom": -0.349, "energy_above_hull_meV_per_atom": 67, "cohesive_energy_eV_per_atom": 3.76, "band_gap_eV": 0.0, "states_at_fermi_level_per_eV_per_atom": 0.35, "unenhanced_sommerfeld_coefficient_mJ_per_K2_per_mol_of_atoms": 0.83, "density_g_per_cm3": 11.18, "volume_Å3_per_atom": 15.28, "magnetic_order": "none", "formation_energy_with_spin_orbit_eV_per_atom": -0.34, "band_gap_with_spin_orbit_eV": 0.0, "states_at_fermi_level_with_spin_orbit_per_eV_per_atom": 0.38, "dimensions_of_bonding": 3, "is_polar": false, "nearest_neighbours_Å": {"Ir–Zn": 2.54, "Sc–Zn": 2.76}, "neighbours": {"Sc": "12 Zn (4 at 2.76 and 8 at 3.38 Å) and 8 Ir at 3.29 Å", "Ir": "8 Zn (4 at 2.54 and 4 at 2.61 Å), 2 Ir at 2.79 Å and 2 Sc at 3.29 Å [distorted icosahedron]", "Zn1": "4 Ir at 2.61 Å, 5 Zn (2 at 2.74, 2 at 2.92 and 1 at 2.93 Å) and 1 Sc at 2.76 Å", "Zn2": "4 Ir at 2.54 Å, 6 Zn (2 at 2.69, 2 at 2.74 and 2 at 2.92 Å) and 2 Sc at 3.38 Å"}, "lowest_mixture_of_other_formulas": [{"formula": "Ir4Zn9", "space_group": "I4/mmm", "share_of_atoms": 0.462, "formation_energy_eV_per_atom": -0.305, "structure_is_from": "our own calculations"}, {"formula": "Ir3Zn10", "space_group": "Cm", "share_of_atoms": 0.385, "formation_energy_eV_per_atom": -0.266, "structure_is_by_analogy": true}, {"formula": "ScIr", "space_group": "Pm-3m", "share_of_atoms": 0.154, "formation_energy_eV_per_atom": -1.122, "structure_is_from": "the Materials Project"}], "energy_above_that_mixture_meV_per_atom": 67}, "notes_on_the_results": {"notes": ["No lower state came from starting with parallel spins."]}, "run_times": {"relaxation_and_ground_state": ["The learned potential PET-MAD, first guess at the structure, which DFT may not use (13 atoms): 16 s on 4 vCPUs (AMD EPYC).", "r²SCAN single point, 5 runs (13 atoms): from 12 s (180 k-points, light settings) to 33 s (500 k-points) on 4 vCPUs (Intel Xeon), summing to 1.8 min.", "r²SCAN relaxation (13 atoms, 256 k-points, 6 steps): 8 s on 16 vCPUs (AMD EPYC).", "r²SCAN single point with band energies (13 atoms, 256 k-points, bands at 139 k-points): 21 s on 16 vCPUs (Intel Xeon).", "r²SCAN single point with density of states (13 atoms, 6×6×6 k-mesh, 12×12×12 k-mesh for the density of states): 24 s on 16 vCPUs (Intel Xeon).", "r²SCAN+SOC single point with density of states (13 atoms, 6×6×6 k-mesh, 12×12×12 k-mesh for the density of states): 37 s on 16 vCPUs (AMD EPYC).", "Together these used 32 vCPU-minutes."]}}